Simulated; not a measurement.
{"formula": "Pb5(PO4)3Cl", "space_group": "P6_3/m", "property": "relaxed structure and ground state", "method": {"name": "r²SCAN+D3", "program": "dft", "in_general": "The crystal is relaxed with density functional theory in a plane-wave PAW code, using r²SCAN+D3, with spin. That is r²SCAN, a meta-GGA functional, with the D3(BJ) correction for dispersion forces. DFT starts from a learned potential's guess (PET-MAD or PET-OMat) where that lies near the starting structure, and from the starting structure too where the guess goes far. A few collinear magnetic orders are tried wherever a moment survives, and the relaxation keeps the starting symmetry unless such an order lowers it. All this is at 0 K, for perfectly ordered crystals, without zero-point energy, spin–orbit coupling or a Hubbard U. D3 adds an attraction between pairs of atoms, whose strength goes by their elements and their numbers of neighbours. It is used with Becke–Johnson damping and without its three-body term. D4 has one, but its pair terms differ too, since they depend on charges and have other fitted numbers. In the binding between layers, chains or molecules, that difference outweighed the triples in about half of 38 crystals that we compared. For some elements the pairs' strength can change abruptly with the number of neighbours, which put steps of up to 75 meV per atom in the energies of their measured crystals as we scaled the cells. Such steps turned up with Cr, Mn, Fe, Co, Ni, Ge, Mo, Tc, Ru, Pd, In, Sn, W, Re, Tl and Pb, though seldom with some of them.", "caveats": ["Spin–orbit coupling, which is left out, may narrow this gap. In our tests on 186 insulators with lead, pooled over methods from PBE and r²SCAN to hybrids and G₀W₀, it took 0.3 eV off the gap in the median, and up to 1.4."]}, "notes": ["The dispersion term of r²SCAN+D3 can change abruptly with an atom's number of neighbours. As we scaled measured crystals' cells, this put steps of up to 6 meV per atom in the energies of some with Pb. We didn't check this crystal or its elements' references for such a step. One could make its cell and energy wrong."], "structure": {"cell": {"a": 9.975, "c": 7.285}, "sites": [["Pb", "4f", "1/3", "2/3", 0.0046], ["Pb", "6h", 0.254, 0.0063, 0.25], ["P", "6h", 0.4096, 0.3771, 0.25], ["O", "6h", 0.1437, 0.6588, 0.25], ["O", "6h", 0.5263, 0.1165, 0.25], ["O", "12i", 0.0893, 0.3607, 0.5791], ["Cl", "2b", 0, 0, 0]], "relaxed_in": "r²SCAN+D3", "starting_structure": "a measured one from the Crystallography Open Database", "before_relaxation": {"space_group": "P6_3/m", "cell": {"a": 10.002, "c": 7.341}, "sites": [["Pb", "4f", "1/3", "2/3", 0.0048], ["Pb", "6h", 0.2547, 0.006, 0.25], ["P", "6h", 0.4104, 0.3785, 0.25], ["O", "6h", 0.1437, 0.6554, 0.25], ["O", "6h", 0.5248, 0.1154, 0.25], ["O", "12i", 0.0866, 0.3616, 0.5802], ["Cl", "2b", 0, 0, 0]]}}, "values": {"volume_Å3_per_atom": 14.95, "density_g_per_cm3": 7.18, "formation_energy_eV_per_atom": -2.075, "band_gap_eV": 3.81, "least_direct_gap_eV": 4.05, "magnetic_order": "none"}, "measured": ["Measured at an unlisted temperature: a = 10.002 Å and c = 7.341 Å (Mills et al., American Mineralogist 97, 415, 2012; COD 9016900). The relaxed volume is 1.3% smaller. In the measured cell, the relaxed fractional coordinates put every atom within 0.04 Å of its measured place."], "notes_on_the_results": {"notes": ["Relaxed Pb₅(PO₄)₃Cl: space group P6_3/m, 42 atoms in the primitive cell, 14.95 Å³ per atom, 7.18 g/cm³", "Neighbours: Pb1 has 9 O (3 at 2.57, 3 at 2.66 and 3 at 2.86 Å). Pb2 has 5 O (1 at 2.37 and 4 at 2.62 Å) and 2 Cl at 3.10 Å [1 more O at 3.07 Å]. P has 4 O (3 at 1.54 and 1 at 1.56 Å). O1 has 1 P at 1.54 Å and 2 Pb at 2.57 Å. O2 has 1 P at 1.56 Å and 3 Pb (1 at 2.37 and 2 at 2.66 Å). O3 has 1 P at 1.54 Å and 3 Pb (2 at 2.62 and 1 at 2.86 Å). Cl has 6 Pb at 3.10 Å. The shortest Pb–P distance is 3.22 Å and Pb–Pb 3.58 Å.", "Formation energy: −2.075 eV per atom, from fcc Pb (space group Fm-3m), black P (space group Cmce; measured enthalpies usually start from red P or else from white P, which lies higher), O₂ molecules and Cl₂ molecules.", "Magnetism: no moments survive from a start with parallel spins.", "Band gap (r²SCAN+D3): 3.81 eV, indirect, from a point near k = (0, 0, 0.39) to Γ. The least direct gap is 4.05 eV, at a point near k = (0, 0, 0.11). Spin–orbit coupling, which is left out, may narrow this gap. In our tests on 186 insulators with lead, pooled over methods from PBE and r²SCAN to hybrids and G₀W₀, it took 0.3 eV off the gap in the median, and up to 1.4. Here k is in the reciprocal axes of the conventional cell."]}, "run_times": {"this_calculation": ["The learned potential PET-MAD, first guess at the structure, which DFT may not use (42 atoms): 20 s on 4 vCPUs (AMD EPYC).", "r²SCAN+D3 single point (42 atoms, 36 k-points, spin-polarised): 14 s on 16 vCPUs (AMD EPYC).", "r²SCAN+D3 relaxation, 2 runs (42 atoms): 13 s (80 k-points, 2 steps) and 23 s (36 k-points, 8 steps) on 16 vCPUs.", "r²SCAN+D3 single point with band energies, 2 runs (42 atoms, 36 k-points): 14 s (bands at 15 k-points) and 20 s (bands at 49 k-points) on 16 vCPUs.", "s-dftd3, D3 dispersion energies at several volumes (42 atoms): 1 s on 4 vCPUs (AMD EPYC).", "Together these used 24 vCPU-minutes."]}}